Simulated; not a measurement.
{"formula": "PbVO2(SeO3)F", "space_group": "Pbca", "property": "relaxed structure and ground state", "method": {"name": "PBE0", "program": "dft", "in_general": "The crystal is relaxed with density functional theory in a plane-wave PAW code, using PBE0, a hybrid functional with a quarter of exact exchange, with spin. DFT starts from a learned potential's guess (PET-MAD or PET-OMat) where that lies near the starting structure, and from the starting structure too where the guess goes far. A few collinear magnetic orders are tried wherever a moment survives, and the relaxation keeps the starting symmetry unless such an order lowers it. All this is at 0 K, for perfectly ordered crystals, without zero-point energy, spin–orbit coupling, a Hubbard U or long-range dispersion forces. Here r²SCAN relaxes each crystal first and searches its magnetic orders. PBE0 then relaxes it again on a coarser k-mesh, and its energy is corrected to the usual mesh by the change that r²SCAN shows between the two. In HSE06, where we tested it, that leaves an error of about 2 meV per atom in an insulator, and up to 20 in a metal. Where both functionals give a crystal no moments and a gap of over 0.15 eV, and r²SCAN shows that the coarser mesh displaces its structure, that is corrected in the same way.", "caveats": ["Spin–orbit coupling, which is left out, may narrow this gap. In our tests on 186 insulators with lead, pooled over methods from PBE and r²SCAN to hybrids and G₀W₀, it took 0.3 eV off the gap in the median, and up to 1.4."]}, "values": {"volume_Å3_per_atom": 14.89, "density_g_per_cm3": 5.4, "band_gap_eV": 5.03, "least_direct_gap_eV": 5.03, "magnetic_order": "none"}, "structure": {"cell": {"a": 8.223, "b": 13.131, "c": 9.928}, "sites": [["Pb", "8c", 0.1455, 0.168, 0.2389], ["V", "8c", 0.0846, 0.5958, 0.9497], ["Se", "8c", 0.1804, 0.5902, 0.5518], ["O", "8c", 0.0485, 0.0138, 0.3733], ["O", "8c", 0.1382, 0.6096, 0.3898], ["O", "8c", 0.1341, 0.1503, 0.5664], ["O", "8c", 0.1798, 0.6645, 0.8436], ["O", "8c", 0.2329, 0.0372, 0.0554], ["F", "8c", 0.099, 0.6955, 0.1026]], "relaxed_in": "PBE0", "starting_structure": "a measured one from the Crystallography Open Database", "before_relaxation": {"space_group": "Pbca", "cell": {"a": 8.147, "b": 13.026, "c": 9.812}, "sites": [["Pb", "8c", 0.142, 0.1733, 0.2343], ["V", "8c", 0.0827, 0.5972, 0.9502], ["Se", "8c", 0.1724, 0.5891, 0.55], ["O", "8c", 0.0449, 0.0155, 0.3717], ["O", "8c", 0.1336, 0.6076, 0.3845], ["O", "8c", 0.1411, 0.152, 0.5681], ["O", "8c", 0.1766, 0.6664, 0.8364], ["O", "8c", 0.2279, 0.04, 0.054], ["F", "8c", 0.0977, 0.7014, 0.0997]]}}, "measured": ["Measured at an unlisted temperature: a = 8.147 Å, b = 13.026 Å and c = 9.812 Å (Cao et al., Inorganic Chemistry, 2014; COD 4340647). The relaxed volume is 3.0% larger. In the measured cell, the relaxed fractional coordinates put every atom within 0.09 Å of its measured place."], "notes_on_the_results": {"notes": ["Relaxed PbVO₂(SeO₃)F: space group Pbca, 72 atoms in the primitive cell, 14.89 Å³ per atom, 5.40 g/cm³", "Neighbours: Pb has 6 O at 2.45 to 2.94 Å and 2 F at 2.53 and 2.58 Å [1 more O at 3.26 Å]. V has 5 O (2 at 1.59 to 1.65, 2 at 1.94 to 1.99 and 1 at 2.33 Å, the nearest two 106° apart) and 1 F at 2.01 Å [VO₅F octahedron, uneven bonds, angles 76 to 106°]. Se has 3 O (1 at 1.67, 1 at 1.72 and 1 at 1.73 Å) [SeO₃ trigonal pyramid]. O1 has 2 V at 1.65 and 2.33 Å and 1 Pb at 2.55 Å. O2 has 1 Se at 1.67 Å and 2 Pb at 2.45 and 2.77 Å. O3 has 1 Se at 1.72 Å, 1 V at 1.94 Å (Se–O–V 130°) and 1 Pb at 2.94 Å. O4 has 1 V at 1.59 Å and 1 Pb at 2.83 Å (V–O–Pb 159°). O5 has 1 Se at 1.73 Å, 1 V at 1.99 Å (Se–O–V 124°) and 1 Pb at 2.60 Å. F has 1 V at 2.01 Å and 2 Pb at 2.53 and 2.58 Å. The shortest V–V distance is 3.04 Å and Pb–V 3.75 Å.", "The strongest bonds, judged by their lengths, form layers, and the shortest contact between those is Pb–O at 2.83 Å.", "Formation energy: −1.742 eV per atom, from fcc Pb (space group Fm-3m), bcc V (space group Im-3m), trigonal Se (space group P3_121), O₂ molecules and F₂ molecules.", "Magnetism: no moments.", "r²SCAN had relaxed the crystal to 14.48 Å³ per atom.", "Band gap (PBE0): 5.03 eV, direct, at Γ. Spin–orbit coupling, which is left out, may narrow this gap. In our tests on 186 insulators with lead, pooled over methods from PBE and r²SCAN to hybrids and G₀W₀, it took 0.3 eV off the gap in the median, and up to 1.4. On this structure r²SCAN's gap is 3.22 eV, and direct."]}, "run_times": {"this_calculation": ["The learned potential PET-OMat, first guess at the structure, which DFT may not use (72 atoms): 13 s on 4 vCPUs (Intel Xeon).", "r²SCAN single point, 2 runs (72 atoms): 27 s (12 k-points, spin-polarised) and 51 s (36 k-points) on 16 vCPUs.", "r²SCAN single point (72 atoms, 4 k-points): 21 s on 4 vCPUs (Intel Xeon).", "r²SCAN relaxation, 2 runs (72 atoms): 45 s (12 k-points, 11 steps) and 51 s (54 k-points, 2 steps) on 16 vCPUs.", "PBE0 relaxation (72 atoms, 4 k-points, 8 steps): 3.5 min on 32 vCPUs (Intel Xeon).", "r²SCAN single point with band energies, 2 runs (72 atoms, 12 k-points): 26 s (bands at 4 k-points) and 63 s (bands at 47 k-points) on 16 vCPUs (Intel Xeon).", "PBE0 single point (72 atoms, 4 k-points): 48 s on 32 vCPUs (Intel Xeon).", "Together these used 3.5 vCPU-hours."]}}